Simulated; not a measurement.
{"formula": "CrB2", "space_group": "P6/mmm", "property": "the elastic constants, and the bulk, shear and Young's moduli, in a hybrid", "method": {"name": "small strains in a hybrid, starting from the crystal as relaxed in HSEsol", "program": "dft", "run_in": "HSEsol", "in_general": "The crystal is strained slightly along each independent direction, in the hybrid that relaxed it and its own magnetic order. Each cell's atoms are relaxed on a coarse k-mesh, and r²SCAN's change of stress on a fine one corrects for that, except in a magnetic or correlated insulator, or where a strain nearly closes r²SCAN's gap. The moduli are Hill's means at 0 K. The DFT code relaxes the crystal and each strained cell's atoms, and gives the stresses. Our own scripts combine them and fit the constants."}, "caution": "Some of these results are doubtful; see the notes after them.", "structure": {"cell": {"a": 2.969, "c": 3.046}, "sites": [["Cr", "1a", 0, 0, 0], ["B", "2d", "1/3", "2/3", 0.5]], "relaxed_in": "HSEsol", "starting_structure": "a measured one from the Crystallography Open Database"}, "values": {"bulk_modulus_in_GPa": 259, "shear_modulus_in_GPa": 222, "Young's_modulus_in_GPa": 518}, "notes_on_the_results": {"notes": ["The DFT code strained the relaxed crystal in HSEsol. Its largest moment is 2.27 μB. Its stresses are corrected for a coarse k-mesh by runs of r²SCAN. r²SCAN has next to no gap there, so that correction is rough. HSE06 is poor for d metals. In a magnetic alloy or element, HSEsol has several states of the d orbitals, and one of lower symmetry may lie below this one. In our tests in HSE06 one did in four of eight such metals, by 0.04 to 0.21 eV per atom.", "Elastic constants in GPa (atoms relaxed under strains of about 2%, x along a and y in the plane of a and b): C₁₁ = 677, C₁₂ = 120, C₁₃ = 95.1, C₃₃ = 418, C₄₄ = 185.", "A polycrystal, by Hill's mean: bulk modulus 259 GPa, shear modulus 222 GPa, Young's modulus 518 GPa, Poisson's ratio 0.17.", "With 1,584 k-points on the coarse mesh in place of 1,210, the bulk and shear moduli are 254 and 221 GPa, and single strains' stiffnesses move by up to 3%.", "Held at the hybrid's lattice and not its own, and with its atoms relaxed, r²SCAN gives a bulk modulus of 263 GPa and a shear modulus of 199 GPa."], "on_the_method": {"caveats": ["The DFT code strained the relaxed crystal in HSEsol. Its largest moment is 2.27 μB. Its stresses are corrected for a coarse k-mesh by runs of r²SCAN.", "With 1,584 k-points on the coarse mesh in place of 1,210, the bulk and shear moduli are 254 and 221 GPa, and single strains' stiffnesses move by up to 3%.", "r²SCAN has next to no gap there, so that correction is rough. HSE06 is poor for d metals. In a magnetic alloy or element, HSEsol has several states of the d orbitals, and one of lower symmetry may lie below this one. In our tests in HSE06 one did in four of eight such metals, by 0.04 to 0.21 eV per atom."]}}, "run_times": {"this_calculation": ["r²SCAN relaxation in a fixed cell for the elastic constants, 5 runs (3 atoms, 15,000 k-points, spin-polarised): from 6 s (1 step) to 58 s (3 steps) on 16 vCPUs, summing to 2.5 min.", "HSEsol relaxation in a fixed cell for the elastic constants, 5 runs (3 atoms, 1,210 k-points, spin-polarised): from 26 s (1 step) to 3.8 min (3 steps) on 16 vCPUs (AMD EPYC), summing to 9.0 min.", "r²SCAN single point for the elastic constants, 12 runs (3 atoms, spin-polarised): from 4 s (1,210 k-points) to 17 s (15,000 k-points) on 4 vCPUs (AMD EPYC), summing to 1.8 min.", "r²SCAN single point for the elastic constants, 2 runs (3 atoms, 15,000 k-points, spin-polarised): 18 to 20 s each on 16 vCPUs (AMD EPYC).", "HSEsol single point for the elastic constants, 4 runs (3 atoms, 1,584 k-points, spin-polarised): 44 s to 5.0 min each on 16 vCPUs, summing to 9.4 min.", "Together these used 5.9 vCPU-hours."]}}